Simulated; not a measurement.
{"material": "amorphous BDyO₃ on GaN", "family": "amorphous insulators on GaN and silicon carbide", "design": {"channel": "GaN", "host": "Dy", "guest": "B", "share": 0.5, "nitrogen": 0}, "what": "one periodic stack of amorphous BDyO₃ and GaN(0001), with two interfaces", "formula": "Dy23Ga120B23H18N120O78", "method": "Quenched from the melt with the learned potential PET-MAD, and partly relaxed in r²SCAN (our DFT code) with the channel's inner planes held. The barriers use this stack's line-up, HSE06 edges for the channel, and dielectric-dependent PBE0 edges for the vibrating glass. The channel is two mirrored halves, whose backs are capped with hydrogen and face each other across a gap.", "check_against_measurements": {"summary": "Barriers for holes were compared with 18 photoemission values from three groups, mostly of simple oxides on GaN. A change of insulator within one group's values was 0.63 eV off, against 1.03 eV for predicting no change, but among the metal oxides alone it was hardly better than predicting no change. Barriers for electrons failed the same check (1.6 eV off, no better than no change), and oxynitrides, the interface's own dipole and the other properties are unchecked.", "properties": {"barrier for holes": {"bar": "missed, with an error in a change of 0.63 eV, where 0.5 was allowed and predicting no change gives 1.03", "least_change_taken_as_resolved": "0.65 eV"}}, "failed": {"barrier for electrons": "an error in a change of 1.63 eV, against a bar of 0.50 and 1.60 for predicting no change"}}, "known_limit": "Against 12 measured cases on GaN and SiC, ten of this method's conduction edges were within about 0.8 eV, as often high as low. MgO's was about 3 eV too low, and that of an oxide of Al and Ti 1.5 eV too high. So a change in the barrier for electrons between insulators was no better than predicting none. Where our DFT code holds a lanthanide's 4f shell in the core, it uses pslibrary's PAW files with an added f projector. That projector was set by agreement with VASP, so a repeat in VASP isn't wholly independent.", "caveats": ["The learned potential treated Dy as Y. DFT has Dy with its 4f shell in the core, so the edges leave out any 4f levels.", "By our own rule, a cell is partly crystallised if its cations' strongest Bragg peak is over half a perfect crystal's. Glassy ones have 0.15 to 0.4 of it, and some lie between.", "The hybrid's gaps of these glasses can miss those of real films by about 2 eV either way. Silica's is 9.9 eV against a measured 8.9 (Afanas'ev and Stesmans, 2000), and MgO's barriers on GaN are 2.3 eV for holes and 0.1 for electrons, against a measured 1.2 and 2.8 (Supardan and colleagues, 2019)."], "quench_ps": 13.8, "partly_crystallised": false, "strongest_bragg_peak_of_the_cations": 0.136, "barriers_ev": {"electrons": 2.556, "holes": 1.477}, "r2scan_gap_at_one_k_point_ev": 2.429, "largest_force_left_ev_angstrom": 0.44, "structure_from_learned_potential": {"lattice_angstrom": [[9.567, 5.524, 0.0], [-9.567, 5.524, 0.0], [0.0, 0.0, 45.059]], "sites_fractional": [["Ga", 0.0067, 0.5003, 0.6218], ["Ga", 0.1604, 0.8298, 0.6226], ["Ga", 0.0018, 0.0006, 0.6221], ["Ga", 0.1676, 0.3283, 0.626], ["Ga", 0.3333, 0.6632, 0.6205], ["Ga", 0.3372, 0.1596, 0.6223], ["Ga", 0.4971, 0.4907, 0.6222], ["Ga", 0.663, 0.8287, 0.6213], ["Ga", 0.4991, 0.9967, 0.6204], ["Ga", 0.6733, 0.3333, 0.6243], ["Ga", 0.8331, 0.6673, 0.6227], ["Ga", 0.8348, 0.1682, 0.6223], ["N", 0.1679, 0.6684, 0.6081], ["N", 0.3291, 0.9917, 0.6079], ["N", 0.1717, 0.1646, 0.6092], ["N", 0.3315, 0.494, 0.6086], ["N", 0.4973, 0.8302, 0.6069], ["N", 0.5034, 0.3274, 0.6087], ["N", 0.6638, 0.6609, 0.6086], ["N", 0.8333, 0.9987, 0.6092], ["N", 0.6666, 0.1656, 0.6082], ["N", 0.8384, 0.5016, 0.6095], ["N", 0.9986, 0.8332, 0.607], ["N", 0.0035, 0.3322, 0.6087], ["Ga", 0.1667, 0.6675, 0.5648], ["Ga", 0.3322, 0.9987, 0.5648], ["Ga", 0.1676, 0.1669, 0.5656], ["Ga", 0.3326, 0.4981, 0.5654], ["Ga", 0.4995, 0.8329, 0.5642], ["Ga", 0.5007, 0.3323, 0.5653], ["Ga", 0.6664, 0.6656, 0.5651], ["Ga", 0.8336, 0.0, 0.5653], ["Ga", 0.667, 0.1672, 0.565], ["Ga", 0.8339, 0.5003, 0.5656], ["Ga", 1.0, 0.8335, 0.5646], ["Ga", 0.0012, 0.3332, 0.5654], ["N", 0.0, 0.5, 0.5508], ["N", 0.1667, 0.8333, 0.5508], ["N", 0.0, 0.0, 0.5508], ["N", 0.1667, 0.3333, 0.5508], ["N", 0.3333, 0.6667, 0.5508], ["N", 0.3333, 0.1667, 0.5508], ["N", 0.5, 0.5, 0.5508], ["N", 0.6667, 0.8333, 0.5508], ["N", 0.5, 0.0, 0.5508], ["N", 0.6667, 0.3333, 0.5508], ["N", 0.8333, 0.6667, 0.5508], ["N", 0.8333, 0.1667, 0.5508], ["Ga", 0.0, 0.5, 0.5074], ["Ga", 0.1667, 0.8333, 0.5074], ["Ga", 0.0, 0.0, 0.5074], ["Ga", 0.1667, 0.3333, 0.5074], ["Ga", 0.3333, 0.6667, 0.5074], ["Ga", 0.3333, 0.1667, 0.5074], ["Ga", 0.5, 0.5, 0.5074], ["Ga", 0.6667, 0.8333, 0.5074], ["Ga", 0.5, 0.0, 0.5074], ["Ga", 0.6667, 0.3333, 0.5074], ["Ga", 0.8333, 0.6667, 0.5074], ["Ga", 0.8333, 0.1667, 0.5074], ["N", 0.1667, 0.6667, 0.4932], ["N", 0.3333, 1.0, 0.4932], ["N", 0.1667, 0.1667, 0.4932], ["N", 0.3333, 0.5, 0.4932], ["N", 0.5, 0.8333, 0.4932], ["N", 0.5, 0.3333, 0.4932], ["N", 0.6667, 0.6667, 0.4932], ["N", 0.8333, 1.0, 0.4932], ["N", 0.6667, 0.1667, 0.4932], ["N", 0.8333, 0.5, 0.4932], ["N", 0.0, 0.8333, 0.4932], ["N", 1.0, 0.3333, 0.4932], ["Ga", 0.1667, 0.6667, 0.4498], ["Ga", 0.3333, 1.0, 0.4498], ["Ga", 0.1667, 0.1667, 0.4498], ["Ga", 0.3333, 0.5, 0.4498], ["Ga", 0.5, 0.8333, 0.4498], ["Ga", 0.5, 0.3333, 0.4498], ["Ga", 0.6667, 0.6667, 0.4498], ["Ga", 0.8333, 1.0, 0.4498], ["Ga", 0.6667, 0.1667, 0.4498], ["Ga", 0.8333, 0.5, 0.4498], ["Ga", 0.0, 0.8333, 0.4498], ["Ga", 1.0, 0.3333, 0.4498], ["N", 0.0, 0.5, 0.4356], ["N", 0.1667, 0.8333, 0.4356], ["N", 0.0, 0.0, 0.4356], ["N", 0.1667, 0.3333, 0.4356], ["N", 0.3333, 0.6667, 0.4356], ["N", 0.3333, 0.1667, 0.4356], ["N", 0.5, 0.5, 0.4356], ["N", 0.6667, 0.8333, 0.4356], ["N", 0.5, 0.0, 0.4356], ["N", 0.6667, 0.3333, 0.4356], ["N", 0.8333, 0.6667, 0.4356], ["N", 0.8333, 0.1667, 0.4356], ["Ga", 0.0, 0.5, 0.3921], ["Ga", 0.1667, 0.8333, 0.3921], ["Ga", 0.0, 0.0, 0.3921], ["Ga", 0.1667, 0.3333, 0.3921], ["Ga", 0.3333, 0.6667, 0.3921], ["Ga", 0.3333, 0.1667, 0.3921], ["Ga", 0.5, 0.5, 0.3921], ["Ga", 0.6667, 0.8333, 0.3921], ["Ga", 0.5, 0.0, 0.3921], ["Ga", 0.6667, 0.3333, 0.3921], ["Ga", 0.8333, 0.6667, 0.3921], ["Ga", 0.8333, 0.1667, 0.3921], ["N", 0.1667, 0.6667, 0.3779], ["N", 0.3333, 1.0, 0.3779], ["N", 0.1667, 0.1667, 0.3779], ["N", 0.3333, 0.5, 0.3779], ["N", 0.5, 0.8333, 0.3779], ["N", 0.5, 0.3333, 0.3779], ["N", 0.6667, 0.6667, 0.3779], ["N", 0.8333, 1.0, 0.3779], ["N", 0.6667, 0.1667, 0.3779], ["N", 0.8333, 0.5, 0.3779], ["N", 0.0, 0.8333, 0.3779], ["N", 1.0, 0.3333, 0.3779], ["H", 0.3333, 1.0, 0.3553], ["H", 0.1667, 0.1667, 0.3553], ["H", 0.3333, 0.5, 0.3553], ["H", 0.5, 0.8333, 0.3553], ["H", 0.6667, 0.6667, 0.3553], ["H", 0.6667, 0.1667, 0.3553], ["H", 0.8333, 0.5, 0.3553], ["H", 0.0, 0.8333, 0.3553], ["H", 1.0, 0.3333, 0.3553], ["Ga", 0.993, 0.4909, 0.0017], ["Ga", 0.1641, 0.8244, 0.9968], ["Ga", 0.0028, 0.9979, 0.9996], ["Ga", 0.1644, 0.3396, 0.9999], ["Ga", 0.3355, 0.668, 0.9994], ["Ga", 0.3262, 0.1669, 0.9984], ["Ga", 0.4999, 0.5004, 0.0021], ["Ga", 0.6636, 0.8259, 0.0009], ["Ga", 0.5014, 0.0008, 0.002], ["Ga", 0.664, 0.3256, 0.0025], ["Ga", 0.8286, 0.6567, 0.9984], ["Ga", 0.8399, 0.1658, 0.0009], ["N", 0.1636, 0.6607, 0.0138], ["N", 0.3291, 0.9988, 0.012], ["N", 0.1628, 0.1691, 0.014], ["N", 0.3332, 0.5009, 0.0147], ["N", 0.5009, 0.8338, 0.0148], ["N", 0.4956, 0.3291, 0.0135], ["N", 0.6683, 0.6634, 0.0151], ["N", 0.8326, 0.9933, 0.0129], ["N", 0.671, 0.1625, 0.0157], ["N", 0.8287, 0.4944, 0.015], ["N", 0.9982, 0.8281, 0.0126], ["N", 0.999, 0.3309, 0.0167], ["Ga", 0.1665, 0.6662, 0.0571], ["Ga", 0.3317, 0.9995, 0.0567], ["Ga", 0.166, 0.1674, 0.0573], ["Ga", 0.3326, 0.5002, 0.0577], ["Ga", 0.5, 0.833, 0.0579], ["Ga", 0.4989, 0.3324, 0.0576], ["Ga", 0.6678, 0.6665, 0.058], ["Ga", 0.8335, 0.9992, 0.0572], ["Ga", 0.668, 0.1661, 0.0584], ["Ga", 0.8333, 0.5001, 0.058], ["Ga", 0.9998, 0.8322, 0.0565], ["Ga", 0.0002, 0.3332, 0.0587], ["N", 0.0, 0.5, 0.0718], ["N", 0.1667, 0.8333, 0.0718], ["N", 0.0, 0.0, 0.0718], ["N", 0.1667, 0.3333, 0.0718], ["N", 0.3333, 0.6667, 0.0718], ["N", 0.3333, 0.1667, 0.0718], ["N", 0.5, 0.5, 0.0718], ["N", 0.6667, 0.8333, 0.0718], ["N", 0.5, 0.0, 0.0718], ["N", 0.6667, 0.3333, 0.0718], ["N", 0.8333, 0.6667, 0.0718], ["N", 0.8333, 0.1667, 0.0718], ["Ga", 0.0, 0.5, 0.1153], ["Ga", 0.1667, 0.8333, 0.1153], ["Ga", 0.0, 0.0, 0.1153], ["Ga", 0.1667, 0.3333, 0.1153], ["Ga", 0.3333, 0.6667, 0.1153], ["Ga", 0.3333, 0.1667, 0.1153], ["Ga", 0.5, 0.5, 0.1153], ["Ga", 0.6667, 0.8333, 0.1153], ["Ga", 0.5, 0.0, 0.1153], ["Ga", 0.6667, 0.3333, 0.1153], ["Ga", 0.8333, 0.6667, 0.1153], ["Ga", 0.8333, 0.1667, 0.1153], ["N", 0.1667, 0.6667, 0.1295], ["N", 0.3333, 1.0, 0.1295], ["N", 0.1667, 0.1667, 0.1295], ["N", 0.3333, 0.5, 0.1295], ["N", 0.5, 0.8333, 0.1295], ["N", 0.5, 0.3333, 0.1295], ["N", 0.6667, 0.6667, 0.1295], ["N", 0.8333, 1.0, 0.1295], ["N", 0.6667, 0.1667, 0.1295], ["N", 0.8333, 0.5, 0.1295], ["N", 0.0, 0.8333, 0.1295], ["N", 1.0, 0.3333, 0.1295], ["Ga", 0.1667, 0.6667, 0.1729], ["Ga", 0.3333, 1.0, 0.1729], ["Ga", 0.1667, 0.1667, 0.1729], ["Ga", 0.3333, 0.5, 0.1729], ["Ga", 0.5, 0.8333, 0.1729], ["Ga", 0.5, 0.3333, 0.1729], ["Ga", 0.6667, 0.6667, 0.1729], ["Ga", 0.8333, 1.0, 0.1729], ["Ga", 0.6667, 0.1667, 0.1729], ["Ga", 0.8333, 0.5, 0.1729], ["Ga", 0.0, 0.8333, 0.1729], ["Ga", 1.0, 0.3333, 0.1729], ["N", 0.0, 0.5, 0.1871], ["N", 0.1667, 0.8333, 0.1871], ["N", 0.0, 0.0, 0.1871], ["N", 0.1667, 0.3333, 0.1871], ["N", 0.3333, 0.6667, 0.1871], ["N", 0.3333, 0.1667, 0.1871], ["N", 0.5, 0.5, 0.1871], ["N", 0.6667, 0.8333, 0.1871], ["N", 0.5, 0.0, 0.1871], ["N", 0.6667, 0.3333, 0.1871], ["N", 0.8333, 0.6667, 0.1871], ["N", 0.8333, 0.1667, 0.1871], ["Ga", 0.0, 0.5, 0.2306], ["Ga", 0.1667, 0.8333, 0.2306], ["Ga", 0.0, 0.0, 0.2306], ["Ga", 0.1667, 0.3333, 0.2306], ["Ga", 0.3333, 0.6667, 0.2306], ["Ga", 0.3333, 0.1667, 0.2306], ["Ga", 0.5, 0.5, 0.2306], ["Ga", 0.6667, 0.8333, 0.2306], ["Ga", 0.5, 0.0, 0.2306], ["Ga", 0.6667, 0.3333, 0.2306], ["Ga", 0.8333, 0.6667, 0.2306], ["Ga", 0.8333, 0.1667, 0.2306], ["N", 0.1667, 0.6667, 0.2448], ["N", 0.3333, 1.0, 0.2448], ["N", 0.1667, 0.1667, 0.2448], ["N", 0.3333, 0.5, 0.2448], ["N", 0.5, 0.8333, 0.2448], ["N", 0.5, 0.3333, 0.2448], ["N", 0.6667, 0.6667, 0.2448], ["N", 0.8333, 1.0, 0.2448], ["N", 0.6667, 0.1667, 0.2448], ["N", 0.8333, 0.5, 0.2448], ["N", 0.0, 0.8333, 0.2448], ["N", 1.0, 0.3333, 0.2448], ["H", 0.3333, 1.0, 0.2674], ["H", 0.1667, 0.1667, 0.2674], ["H", 0.3333, 0.5, 0.2674], ["H", 0.5, 0.8333, 0.2674], ["H", 0.6667, 0.6667, 0.2674], ["H", 0.6667, 0.1667, 0.2674], ["H", 0.8333, 0.5, 0.2674], ["H", 0.0, 0.8333, 0.2674], ["H", 1.0, 0.3333, 0.2674], ["O", 0.6241, 0.5335, 0.7149], ["Dy", 0.8631, 0.3465, 0.6938], ["Dy", 0.3542, 0.3849, 0.9217], ["O", 0.2175, 0.9584, 0.7645], ["O", 0.6818, 0.1709, 0.9222], ["Dy", 0.4266, 0.6993, 0.8172], ["B", 0.5281, 0.8576, 0.7579], ["O", 0.0395, 0.0055, 0.9575], ["O", 0.4949, 0.4512, 0.8736], ["O", 0.1464, 0.7877, 0.9569], ["B", 0.3357, 0.6334, 0.8858], ["Dy", 0.891, 0.0767, 0.9146], ["Dy", 0.4267, 0.0158, 0.8023], ["O", 0.4352, 0.6698, 0.8645], ["O", 0.2298, 0.3381, 0.837], ["B", 0.2956, 0.2507, 0.7512], ["B", 0.3963, 0.028, 0.6761], ["O", 0.6189, 0.8211, 0.6604], ["B", 0.9989, 0.327, 0.9506], ["O", 0.5096, 0.5647, 0.8095], ["Dy", 0.6704, 0.1289, 0.8715], ["O", 0.1563, 0.1417, 0.7565], ["O", 0.0933, 0.7913, 0.8494], ["O", 0.3082, 0.6382, 0.6617], ["O", 0.2511, 0.0713, 0.8791], ["O", 0.0498, 0.5134, 0.6634], ["O", 0.4886, 0.4658, 0.6628], ["O", 0.1074, 0.4231, 0.7343], ["O", 0.8943, 0.1454, 0.7173], ["O", 0.7313, 0.5647, 0.8905], ["B", 0.1556, 0.1243, 0.9452], ["O", 0.895, 0.1423, 0.8668], ["O", 0.4864, 0.9932, 0.6618], ["O", 0.9325, 0.9541, 0.8178], ["O", 0.8685, 0.4679, 0.8129], ["O", 0.5541, 0.3689, 0.916], ["O", 0.1137, 0.5901, 0.85], ["Dy", 0.8958, 0.58, 0.8567], ["O", 0.6895, 0.8445, 0.8278], ["B", 0.5599, 0.6583, 0.9478], ["B", 0.7247, 0.8657, 0.7419], ["O", 0.8608, 0.7257, 0.6622], ["O", 0.1507, 0.29, 0.6652], ["O", 0.1478, 0.3811, 0.96], ["B", 0.1456, 0.0108, 0.7506], ["O", 0.3526, 0.7018, 0.9595], ["Dy", 0.0344, 0.3726, 0.8705], ["O", 0.6372, 0.4187, 0.7985], ["O", 0.5996, 0.7804, 0.7588], ["O", 0.3588, 0.5693, 0.7245], ["B", 0.7576, 0.5803, 0.7233], ["B", 0.1686, 0.384, 0.8177], ["O", 0.9078, 0.8885, 0.8967], ["B", 0.5942, 0.4578, 0.8928], ["Dy", 0.7917, 0.4234, 0.9241], ["Dy", 0.0533, 0.9597, 0.8588], ["O", 0.2313, 0.5008, 0.7998], ["O", 0.9866, 0.3292, 0.9188], ["B", 0.1754, 0.7316, 0.8431], ["O", 0.1382, 0.1786, 0.9196], ["B", 0.1826, 0.5931, 0.6752], ["O", 0.6997, 0.3535, 0.6649], ["O", 0.6524, 0.2839, 0.9627], ["B", 0.81, 0.836, 0.8266], ["Dy", 0.0994, 0.1514, 0.7005], ["O", 0.5759, 0.9637, 0.7363], ["B", 0.8908, 0.5683, 0.7497], ["Dy", 0.497, 0.8663, 0.9268], ["Dy", 0.5187, 0.6411, 0.6895], ["Dy", 0.1574, 0.6013, 0.9338], ["B", 0.223, 0.5332, 0.7233], ["O", 0.2876, 0.1921, 0.9582], ["O", 0.3789, 0.3247, 0.7737], ["O", 0.6725, 0.9348, 0.8968], ["Dy", 0.9754, 0.7823, 0.9314], ["O", 0.647, 0.1828, 0.7139], ["O", 0.8216, 0.3634, 0.8749], ["O", 0.022, 0.316, 0.8185], ["O", 0.3529, 0.9833, 0.7035], ["Dy", 0.8355, 0.0903, 0.8136], ["O", 0.3301, 0.2695, 0.7214], ["B", 0.8731, 0.1191, 0.7472], ["O", 0.3709, 0.1316, 0.6631], ["O", 0.2983, 0.8052, 0.8282], ["Dy", 0.6786, 0.0008, 0.6889], ["O", 0.9624, 0.439, 0.9613], ["O", 0.4515, 0.0393, 0.882], ["O", 0.6406, 0.7913, 0.9598], ["O", 0.635, 0.0723, 0.8234], ["O", 0.8074, 0.4315, 0.7631], ["O", 0.9893, 0.6162, 0.9079], ["O", 0.0135, 0.9745, 0.6638], ["O", 0.0701, 0.948, 0.7248], ["Dy", 0.5161, 0.3169, 0.6915], ["O", 0.8245, 0.1772, 0.6628], ["B", 0.3699, 0.0809, 0.8682], ["O", 0.4961, 0.529, 0.9616], ["Dy", 0.4335, 0.3572, 0.8286], ["O", 0.719, 0.8374, 0.7132], ["O", 0.4097, 0.1436, 0.8388], ["O", 0.5339, 0.0309, 0.961], ["O", 0.8022, 0.6432, 0.751], ["O", 0.8162, 0.7315, 0.8415], ["B", 0.5799, 0.1013, 0.7385], ["B", 0.6218, 0.1615, 0.9487], ["B", 0.7645, 0.4356, 0.7932], ["O", 0.8229, 0.9803, 0.7576], ["O", 0.1901, 0.6268, 0.7054], ["O", 0.2501, 0.4972, 0.8964], ["O", 0.5302, 0.6512, 0.9183], ["O", 0.9007, 0.1855, 0.9616], ["O", 0.8176, 0.6261, 0.9581], ["B", 0.9925, 0.8374, 0.665], ["O", 0.5299, 0.1298, 0.762], ["O", 0.8852, 0.209, 0.7685], ["Dy", 0.0215, 0.4437, 0.7789], ["O", 0.4298, 0.8325, 0.7774], ["Dy", 0.166, 0.8152, 0.7237], ["Dy", 0.562, 0.5333, 0.7679], ["Dy", 0.6632, 0.7379, 0.8772], ["O", 0.0307, 0.6372, 0.7559], ["O", 0.1109, 0.8215, 0.6643], ["O", 0.3174, 0.7345, 0.8995], ["O", 0.853, 0.5409, 0.7147]]}, "structure_after_r2scan": {"lattice_angstrom": [[9.567, 5.524, 0.0], [-9.567, 5.524, 0.0], [0.0, 0.0, 45.059]], "sites_fractional": [["Ga", 0.0107, 0.505, 0.6228], ["Ga", 0.1637, 0.8337, 0.6218], ["Ga", 0.0046, 0.0031, 0.6227], ["Ga", 0.1687, 0.3299, 0.6264], ["Ga", 0.3345, 0.6651, 0.6207], ["Ga", 0.3393, 0.163, 0.6223], ["Ga", 0.4988, 0.4938, 0.6222], ["Ga", 0.6669, 0.8339, 0.6221], ["Ga", 0.5001, 0.9994, 0.6209], ["Ga", 0.6748, 0.3373, 0.6239], ["Ga", 0.8367, 0.671, 0.6232], ["Ga", 0.8359, 0.1716, 0.6229], ["N", 0.1705, 0.6709, 0.608], ["N", 0.3323, 0.9959, 0.6076], ["N", 0.1732, 0.1669, 0.6093], ["N", 0.3324, 0.4962, 0.6087], ["N", 0.4997, 0.8328, 0.6075], ["N", 0.505, 0.3309, 0.6085], ["N", 0.6668, 0.6652, 0.6091], ["N", 0.8367, 0.003, 0.6096], ["N", 0.6676, 0.1679, 0.6083], ["N", 0.8421, 0.5053, 0.6096], ["N", 0.0002, 0.8364, 0.6068], ["N", 0.0051, 0.3359, 0.6092], ["Ga", 0.1669, 0.6674, 0.5648], ["Ga", 0.3328, 0.9994, 0.5647], ["Ga", 0.1677, 0.1671, 0.5657], ["Ga", 0.3325, 0.4983, 0.5654], ["Ga", 0.4998, 0.8333, 0.5646], ["Ga", 0.5009, 0.3328, 0.5652], ["Ga", 0.6669, 0.6664, 0.5655], ["Ga", 0.8342, 0.0007, 0.5656], ["Ga", 0.667, 0.1674, 0.5652], ["Ga", 0.8347, 0.501, 0.5657], ["Ga", 0.9998, 0.8339, 0.5645], ["Ga", 0.0014, 0.3338, 0.5657], ["N", 0.0, 0.5, 0.5508], ["N", 0.1667, 0.8333, 0.5508], ["N", 0.0, 0.0, 0.5508], ["N", 0.1667, 0.3333, 0.5508], ["N", 0.3333, 0.6667, 0.5508], ["N", 0.3333, 0.1667, 0.5508], ["N", 0.5, 0.5, 0.5508], ["N", 0.6667, 0.8333, 0.5508], ["N", 0.5, 0.0, 0.5508], ["N", 0.6667, 0.3333, 0.5508], ["N", 0.8333, 0.6667, 0.5508], ["N", 0.8333, 0.1667, 0.5508], ["Ga", 0.0, 0.5, 0.5074], ["Ga", 0.1667, 0.8333, 0.5074], ["Ga", 0.0, 0.0, 0.5074], ["Ga", 0.1667, 0.3333, 0.5074], ["Ga", 0.3333, 0.6667, 0.5074], ["Ga", 0.3333, 0.1667, 0.5074], ["Ga", 0.5, 0.5, 0.5074], ["Ga", 0.6667, 0.8333, 0.5074], ["Ga", 0.5, 0.0, 0.5074], ["Ga", 0.6667, 0.3333, 0.5074], ["Ga", 0.8333, 0.6667, 0.5074], ["Ga", 0.8333, 0.1667, 0.5074], ["N", 0.1667, 0.6667, 0.4932], ["N", 0.3333, 1.0, 0.4932], ["N", 0.1667, 0.1667, 0.4932], ["N", 0.3333, 0.5, 0.4932], ["N", 0.5, 0.8333, 0.4932], ["N", 0.5, 0.3333, 0.4932], ["N", 0.6667, 0.6667, 0.4932], ["N", 0.8333, 1.0, 0.4932], ["N", 0.6667, 0.1667, 0.4932], ["N", 0.8333, 0.5, 0.4932], ["N", 0.0, 0.8333, 0.4932], ["N", 1.0, 0.3333, 0.4932], ["Ga", 0.1667, 0.6667, 0.4498], ["Ga", 0.3333, 1.0, 0.4498], ["Ga", 0.1667, 0.1667, 0.4498], ["Ga", 0.3333, 0.5, 0.4498], ["Ga", 0.5, 0.8333, 0.4498], ["Ga", 0.5, 0.3333, 0.4498], ["Ga", 0.6667, 0.6667, 0.4498], ["Ga", 0.8333, 1.0, 0.4498], ["Ga", 0.6667, 0.1667, 0.4498], ["Ga", 0.8333, 0.5, 0.4498], ["Ga", 0.0, 0.8333, 0.4498], ["Ga", 1.0, 0.3333, 0.4498], ["N", 0.0, 0.5, 0.4356], ["N", 0.1667, 0.8333, 0.4356], ["N", 0.0, 0.0, 0.4356], ["N", 0.1667, 0.3333, 0.4356], ["N", 0.3333, 0.6667, 0.4356], ["N", 0.3333, 0.1667, 0.4356], ["N", 0.5, 0.5, 0.4356], ["N", 0.6667, 0.8333, 0.4356], ["N", 0.5, 0.0, 0.4356], ["N", 0.6667, 0.3333, 0.4356], ["N", 0.8333, 0.6667, 0.4356], ["N", 0.8333, 0.1667, 0.4356], ["Ga", 0.0, 0.5, 0.3921], ["Ga", 0.1667, 0.8333, 0.3921], ["Ga", 0.0, 0.0, 0.3921], ["Ga", 0.1667, 0.3333, 0.3921], ["Ga", 0.3333, 0.6667, 0.3921], ["Ga", 0.3333, 0.1667, 0.3921], ["Ga", 0.5, 0.5, 0.3921], ["Ga", 0.6667, 0.8333, 0.3921], ["Ga", 0.5, 0.0, 0.3921], ["Ga", 0.6667, 0.3333, 0.3921], ["Ga", 0.8333, 0.6667, 0.3921], ["Ga", 0.8333, 0.1667, 0.3921], ["N", 0.1667, 0.6667, 0.3779], ["N", 0.3333, 1.0, 0.3779], ["N", 0.1667, 0.1667, 0.3779], ["N", 0.3333, 0.5, 0.3779], ["N", 0.5, 0.8333, 0.3779], ["N", 0.5, 0.3333, 0.3779], ["N", 0.6667, 0.6667, 0.3779], ["N", 0.8333, 1.0, 0.3779], ["N", 0.6667, 0.1667, 0.3779], ["N", 0.8333, 0.5, 0.3779], ["N", 0.0, 0.8333, 0.3779], ["N", 1.0, 0.3333, 0.3779], ["H", 0.3333, 1.0, 0.3553], ["H", 0.1667, 0.1667, 0.3553], ["H", 0.3333, 0.5, 0.3553], ["H", 0.5, 0.8333, 0.3553], ["H", 0.6667, 0.6667, 0.3553], ["H", 0.6667, 0.1667, 0.3553], ["H", 0.8333, 0.5, 0.3553], ["H", 0.0, 0.8333, 0.3553], ["H", 1.0, 0.3333, 0.3553], ["Ga", 0.9916, 0.4923, 0.0017], ["Ga", 0.1617, 0.8251, 0.9966], ["Ga", 0.0017, 0.9985, 1.0], ["Ga", 0.1623, 0.3409, 0.9996], ["Ga", 0.3331, 0.6683, 0.9999], ["Ga", 0.3243, 0.1683, 0.9978], ["Ga", 0.4974, 0.4997, 0.0009], ["Ga", 0.6617, 0.8253, 0.0013], ["Ga", 0.5004, 0.0025, 0.0018], ["Ga", 0.6629, 0.3271, 0.0019], ["Ga", 0.8274, 0.658, 0.9984], ["Ga", 0.8383, 0.1667, 0.0005], ["N", 0.1619, 0.6618, 0.0139], ["N", 0.3279, 0.0001, 0.0116], ["N", 0.162, 0.1705, 0.0139], ["N", 0.3321, 0.5012, 0.0145], ["N", 0.5001, 0.8355, 0.0149], ["N", 0.4942, 0.3296, 0.0131], ["N", 0.6654, 0.6621, 0.015], ["N", 0.8313, 0.9943, 0.0128], ["N", 0.6699, 0.1642, 0.0155], ["N", 0.8271, 0.4951, 0.0149], ["N", 0.9968, 0.8288, 0.0129], ["N", 0.9971, 0.3314, 0.0166], ["Ga", 0.1661, 0.6663, 0.0571], ["Ga", 0.3314, 0.9998, 0.0565], ["Ga", 0.1661, 0.1678, 0.0572], ["Ga", 0.3326, 0.5001, 0.0575], ["Ga", 0.4999, 0.8334, 0.0579], ["Ga", 0.4986, 0.3326, 0.0572], ["Ga", 0.6672, 0.6659, 0.0578], ["Ga", 0.8333, 0.9994, 0.0571], ["Ga", 0.6679, 0.1665, 0.0582], ["Ga", 0.8329, 0.5001, 0.0578], ["Ga", 0.9996, 0.8322, 0.0566], ["Ga", 0.0001, 0.3333, 0.0585], ["N", 0.0, 0.5, 0.0718], ["N", 0.1667, 0.8333, 0.0718], ["N", 0.0, 0.0, 0.0718], ["N", 0.1667, 0.3333, 0.0718], ["N", 0.3333, 0.6667, 0.0718], ["N", 0.3333, 0.1667, 0.0718], ["N", 0.5, 0.5, 0.0718], ["N", 0.6667, 0.8333, 0.0718], ["N", 0.5, 0.0, 0.0718], ["N", 0.6667, 0.3333, 0.0718], ["N", 0.8333, 0.6667, 0.0718], ["N", 0.8333, 0.1667, 0.0718], ["Ga", 0.0, 0.5, 0.1153], ["Ga", 0.1667, 0.8333, 0.1153], ["Ga", 0.0, 0.0, 0.1153], ["Ga", 0.1667, 0.3333, 0.1153], ["Ga", 0.3333, 0.6667, 0.1153], ["Ga", 0.3333, 0.1667, 0.1153], ["Ga", 0.5, 0.5, 0.1153], ["Ga", 0.6667, 0.8333, 0.1153], ["Ga", 0.5, 0.0, 0.1153], ["Ga", 0.6667, 0.3333, 0.1153], ["Ga", 0.8333, 0.6667, 0.1153], ["Ga", 0.8333, 0.1667, 0.1153], ["N", 0.1667, 0.6667, 0.1295], ["N", 0.3333, 1.0, 0.1295], ["N", 0.1667, 0.1667, 0.1295], ["N", 0.3333, 0.5, 0.1295], ["N", 0.5, 0.8333, 0.1295], ["N", 0.5, 0.3333, 0.1295], ["N", 0.6667, 0.6667, 0.1295], ["N", 0.8333, 1.0, 0.1295], ["N", 0.6667, 0.1667, 0.1295], ["N", 0.8333, 0.5, 0.1295], ["N", 0.0, 0.8333, 0.1295], ["N", 1.0, 0.3333, 0.1295], ["Ga", 0.1667, 0.6667, 0.1729], ["Ga", 0.3333, 1.0, 0.1729], ["Ga", 0.1667, 0.1667, 0.1729], ["Ga", 0.3333, 0.5, 0.1729], ["Ga", 0.5, 0.8333, 0.1729], ["Ga", 0.5, 0.3333, 0.1729], ["Ga", 0.6667, 0.6667, 0.1729], ["Ga", 0.8333, 1.0, 0.1729], ["Ga", 0.6667, 0.1667, 0.1729], ["Ga", 0.8333, 0.5, 0.1729], ["Ga", 0.0, 0.8333, 0.1729], ["Ga", 1.0, 0.3333, 0.1729], ["N", 0.0, 0.5, 0.1871], ["N", 0.1667, 0.8333, 0.1871], ["N", 0.0, 0.0, 0.1871], ["N", 0.1667, 0.3333, 0.1871], ["N", 0.3333, 0.6667, 0.1871], ["N", 0.3333, 0.1667, 0.1871], ["N", 0.5, 0.5, 0.1871], ["N", 0.6667, 0.8333, 0.1871], ["N", 0.5, 0.0, 0.1871], ["N", 0.6667, 0.3333, 0.1871], ["N", 0.8333, 0.6667, 0.1871], ["N", 0.8333, 0.1667, 0.1871], ["Ga", 0.0, 0.5, 0.2306], ["Ga", 0.1667, 0.8333, 0.2306], ["Ga", 0.0, 0.0, 0.2306], ["Ga", 0.1667, 0.3333, 0.2306], ["Ga", 0.3333, 0.6667, 0.2306], ["Ga", 0.3333, 0.1667, 0.2306], ["Ga", 0.5, 0.5, 0.2306], ["Ga", 0.6667, 0.8333, 0.2306], ["Ga", 0.5, 0.0, 0.2306], ["Ga", 0.6667, 0.3333, 0.2306], ["Ga", 0.8333, 0.6667, 0.2306], ["Ga", 0.8333, 0.1667, 0.2306], ["N", 0.1667, 0.6667, 0.2448], ["N", 0.3333, 1.0, 0.2448], ["N", 0.1667, 0.1667, 0.2448], ["N", 0.3333, 0.5, 0.2448], ["N", 0.5, 0.8333, 0.2448], ["N", 0.5, 0.3333, 0.2448], ["N", 0.6667, 0.6667, 0.2448], ["N", 0.8333, 1.0, 0.2448], ["N", 0.6667, 0.1667, 0.2448], ["N", 0.8333, 0.5, 0.2448], ["N", 0.0, 0.8333, 0.2448], ["N", 1.0, 0.3333, 0.2448], ["H", 0.3333, 1.0, 0.2674], ["H", 0.1667, 0.1667, 0.2674], ["H", 0.3333, 0.5, 0.2674], ["H", 0.5, 0.8333, 0.2674], ["H", 0.6667, 0.6667, 0.2674], ["H", 0.6667, 0.1667, 0.2674], ["H", 0.8333, 0.5, 0.2674], ["H", 0.0, 0.8333, 0.2674], ["H", 1.0, 0.3333, 0.2674], ["O", 0.622, 0.5462, 0.7131], ["Dy", 0.8625, 0.3624, 0.6929], ["Dy", 0.3503, 0.3738, 0.9167], ["O", 0.2256, 0.9939, 0.7717], ["O", 0.6747, 0.1747, 0.9207], ["Dy", 0.4405, 0.7461, 0.8161], ["B", 0.5092, 0.888, 0.7572], ["O", 0.0365, 0.0061, 0.9582], ["O", 0.5126, 0.4792, 0.8713], ["O", 0.1394, 0.7887, 0.9568], ["B", 0.3401, 0.6474, 0.8851], ["Dy", 0.889, 0.0907, 0.9135], ["Dy", 0.4241, 0.0476, 0.8034], ["O", 0.4359, 0.686, 0.8626], ["O", 0.2317, 0.3845, 0.8384], ["B", 0.2934, 0.2762, 0.7505], ["B", 0.3979, 0.0377, 0.6765], ["O", 0.6335, 0.8365, 0.6618], ["B", 0.9945, 0.3339, 0.9506], ["O", 0.5065, 0.6026, 0.806], ["Dy", 0.6697, 0.1417, 0.8706], ["O", 0.1558, 0.1635, 0.7566], ["O", 0.1056, 0.8276, 0.8546], ["O", 0.3143, 0.6442, 0.6623], ["O", 0.2751, 0.1545, 0.8784], ["O", 0.0579, 0.5259, 0.665], ["O", 0.4879, 0.4722, 0.6626], ["O", 0.1241, 0.4485, 0.7376], ["O", 0.8957, 0.1568, 0.7178], ["O", 0.7416, 0.5884, 0.8923], ["B", 0.1493, 0.1259, 0.9457], ["O", 0.8998, 0.1617, 0.866], ["O", 0.4849, 0.9971, 0.6625], ["O", 0.9438, 0.979, 0.8205], ["O", 0.8625, 0.497, 0.8135], ["O", 0.5586, 0.3801, 0.9131], ["O", 0.117, 0.6212, 0.8514], ["Dy", 0.9026, 0.6063, 0.8573], ["O", 0.7006, 0.8707, 0.8292], ["B", 0.5572, 0.653, 0.9472], ["B", 0.709, 0.8878, 0.7467], ["O", 0.8724, 0.7285, 0.6625], ["O", 0.1494, 0.2915, 0.6655], ["O", 0.1409, 0.3832, 0.9603], ["B", 0.1529, 0.0342, 0.7539], ["O", 0.3489, 0.7029, 0.9605], ["Dy", 0.0356, 0.3938, 0.8701], ["O", 0.6364, 0.4592, 0.7966], ["O", 0.5853, 0.8222, 0.7652], ["O", 0.3762, 0.5917, 0.7279], ["B", 0.756, 0.5952, 0.7216], ["B", 0.17, 0.427, 0.8183], ["O", 0.9139, 0.9071, 0.8965], ["B", 0.6049, 0.4789, 0.8917], ["Dy", 0.7912, 0.4289, 0.9232], ["Dy", 0.0699, 0.0003, 0.8612], ["O", 0.2288, 0.5445, 0.801], ["O", 0.985, 0.3408, 0.9185], ["B", 0.1819, 0.7639, 0.8453], ["O", 0.1279, 0.1796, 0.9204], ["B", 0.191, 0.6071, 0.6769], ["O", 0.7013, 0.3644, 0.6642], ["O", 0.6496, 0.2872, 0.9618], ["B", 0.8199, 0.8591, 0.8279], ["Dy", 0.0993, 0.1516, 0.7008], ["O", 0.5779, 0.9974, 0.737], ["B", 0.8885, 0.5893, 0.7483], ["Dy", 0.5059, 0.861, 0.9295], ["Dy", 0.5149, 0.6492, 0.6885], ["Dy", 0.1577, 0.6065, 0.9335], ["B", 0.2386, 0.5549, 0.7259], ["O", 0.284, 0.1937, 0.9575], ["O", 0.3739, 0.3593, 0.7724], ["O", 0.672, 0.9441, 0.8962], ["Dy", 0.9687, 0.7839, 0.9307], ["O", 0.6505, 0.213, 0.7141], ["O", 0.8203, 0.3777, 0.8742], ["O", 0.0214, 0.346, 0.8185], ["O", 0.3607, 0.0027, 0.7046], ["Dy", 0.8428, 0.1119, 0.8135], ["O", 0.3286, 0.2854, 0.7208], ["B", 0.8742, 0.1378, 0.7478], ["O", 0.3751, 0.1417, 0.6629], ["O", 0.3016, 0.8367, 0.8291], ["Dy", 0.6772, 0.0127, 0.6901], ["O", 0.9599, 0.4455, 0.9613], ["O", 0.4627, 0.1043, 0.8711], ["O", 0.6358, 0.7856, 0.9603], ["O", 0.6307, 0.0786, 0.8216], ["O", 0.8072, 0.4567, 0.7637], ["O", 0.9905, 0.6218, 0.908], ["O", 0.0184, 0.9779, 0.6647], ["O", 0.0923, 0.9607, 0.7284], ["Dy", 0.5174, 0.3266, 0.692], ["O", 0.8221, 0.1854, 0.6632], ["B", 0.3738, 0.1449, 0.8618], ["O", 0.4907, 0.5228, 0.96], ["Dy", 0.4309, 0.4006, 0.8259], ["O", 0.6923, 0.8418, 0.7189], ["O", 0.3743, 0.1766, 0.8311], ["O", 0.5362, 0.0337, 0.9607], ["O", 0.8018, 0.6645, 0.7484], ["O", 0.8172, 0.7463, 0.8407], ["B", 0.5817, 0.1336, 0.7387], ["B", 0.6192, 0.1648, 0.9479], ["B", 0.7619, 0.4689, 0.793], ["O", 0.821, 0.9999, 0.7601], ["O", 0.2079, 0.6468, 0.7068], ["O", 0.2537, 0.5105, 0.8957], ["O", 0.5322, 0.6574, 0.9177], ["O", 0.8921, 0.1902, 0.9607], ["O", 0.8144, 0.6297, 0.9582], ["B", 0.0038, 0.842, 0.665], ["O", 0.5278, 0.1602, 0.7618], ["O", 0.8873, 0.2314, 0.7683], ["Dy", 0.0158, 0.4648, 0.7787], ["O", 0.3868, 0.851, 0.7698], ["Dy", 0.2105, 0.846, 0.7355], ["Dy", 0.5549, 0.5653, 0.7643], ["Dy", 0.6647, 0.7514, 0.8761], ["O", 0.0291, 0.6589, 0.7547], ["O", 0.124, 0.833, 0.6623], ["O", 0.3281, 0.7492, 0.9006], ["O", 0.8474, 0.549, 0.7144]]}, "definitions": "The barrier for holes is the channel's valence edge less the insulator's, and that for electrons is the insulator's conduction edge less the channel's. By our own rule, the glass's valence edge passes over one filled level for every 20 anions, which in oxides usually puts it 0.2 to 0.7 eV under the highest, and with nitrogen can put it further. Its conduction edge passes over up to as many empty levels that are spread over fewer than ten atoms.", "run_times": ["r²SCAN and HSE06 on the channel's crystal in our DFT code (4 atoms): 11 s on 16 vCPUs (Intel Xeon).", "melt, quench and vibrations of the glass with PET-MAD, 6 runs (110 atoms): 1,950 to 2,442 s each on 4 vCPUs (AMD EPYC).", "r²SCAN relaxation of the glass in our DFT code, 6 runs (110 atoms): 220 to 548 s each on 16 vCPUs (Intel Xeon).", "levels of the glass in our DFT code, once with HSE06 and twice with dielectric-dependent PBE0, 6 runs (110 atoms): 208 to 405 s each on 16 vCPUs (AMD EPYC, Intel Xeon).", "melt and quench of the insulator on the channel with PET-MAD, 10 runs (292 atoms): 852 to 3,991 s each on 16 vCPUs (AMD EPYC, Intel Xeon).", "r²SCAN relaxation of the stack in our DFT code, 10 runs (382 atoms): 375 to 1,907 s each on 16 vCPUs (AMD EPYC, Intel Xeon)."]}